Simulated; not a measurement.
{"defect": "a vacancy of Si", "place": "4.6 Å into the Si from interface 2, the lower (001) face of Si under Al₂O₃", "stack": "Al₂O₃ on Si(001)", "series": ["the Si vacancy in a stack of Al₂O₃ on Si(001), by its depth at interface 2, the lower (001) face of Si under Al₂O₃"], "model": "The clean cell has 255 atoms and is 10.9 × 10.9 Å in the plane. It repeats 17 Å of Si and 15 Å of amorphous Al₂O₃, with no vacuum. The cell is a periodic stack of 17 Å of Si(001), at its own r²SCAN lattice in the plane, and 15 Å of amorphous Al₂O₃, of about 3.2 g/cm³. The channel's two faces have 24 Si–O and 4 Si–H bonds, and 2 Si–Si between their own atoms. The film has just enough oxygen to close every shell. The learned potentials NEP89 and PET-MAD melted the film and cooled it over about 110 ps, with restraints that kept the faces' chosen bonds, the layers and a small dipole, and kept it from crystallising. It was chosen from several such quenches for a clean gap and a weak field in the channel, in r²SCAN. r²SCAN made and undid 12 defects in it, to let it settle, and relaxed its atoms and its period. A real interface has many local structures, and this is only one model. The disorder of so small a cell leaves a built-in field of about 0.7 V/nm in the film, in HSE06, which shifts its levels with depth.", "method": "Plane-wave PAW DFT in our DFT code, with waves that fade out about a cutoff of 510 eV and end at 561, the one k-point (¼, ¼, ¼) and 0.01 eV of Gaussian smearing. The meta-GGA r²SCAN and the screened hybrid HSE06 each relaxed all the atoms, at a fixed lattice. The learned potential PET-MAD, which knows no charge, relaxed 66 starts near this site and proposed 32 forms. Rough neutral single points, and then the relaxed states' orbitals, suggested which charges could be stable with the Fermi level between about -0.2 and 1.4 eV on HSE06's scale below. No charge past ±4 was tried, nor past ±2 in a cell that differs from the clean one only by an O atom or an added H. r²SCAN relaxed the likeliest forms, and some that were built by rule, with the charge +2, +1, 0, −1, −2, −3 or −4. In each charge that it held, it also relaxed any new form among the lowest two that another learned potential found from those forms and 32 or more distortions. That search had two rounds, whose starts and forms are counted together, repeats included. The second had more and other distortions, and handed up to twice as many forms to r²SCAN. In the end, in the model of the images, one Gaussian and its dipole were replaced, unless that gave a lower energy, by three Gaussian charges of either sign, at the defect's centre and 4 Å above and below it, which add up to its own and are fitted to the far atoms' potential. The forms were then ranked again. HSE06 relaxed the lowest of them and further starts, with the charge +2, +1, 0, −1, −2, −3 or −4. Each charge's lowest state was then solved again, in every functional, with a free spin and a search for lower electronic states. A charge counts only if it stays at the defect. Its periodic images are removed by this study's own solution of Komsa and Pasquarello's model, with a Gaussian charge and a fitted dipole between layers of calculated permittivity, lined up at the far atoms. As a check, HSE06 relaxed each state again in a cell of twice the area, without that search. A layer's band edges are calculated apart, in the same functional on a k-mesh, and lined up by the potential at its inner atoms. They are the bulk material's, and lack a thin layer's confinement, though a monolayer's are those of the lone sheet. A crystal's have r²SCAN's shift from spin–orbit coupling, which nothing else has, and a glass's lie in the tails of its bands. No energy has vibrations or temperature.", "known_errors": "Against 10 measured levels of dangling bonds at Si and SiC under SiO₂, HSE06 was 0.58 eV off on average (28% of the gap). That failed our check, as it did no better between like cases than predicting no change. On Si its +1/0 levels were on average 0.31 eV too low (28%), and its 0/−1 levels 0.13 eV too high (12%). On SiC those of a C adatom over a second-layer C, which may not be the measured centre, were 2.01 eV too high (62%). Against 46 measured levels of main-group defects in bulk crystals, placed in the middle of such stacks' channels, HSE06 gave a value for 43, and was 0.13 eV off on average (7% of the gap). That missed our marks, but beat predicting no change between like cases. Against 24 measured levels of transition metals placed likewise, HSE06 was 0.18 eV off on average (13% of the gap). That passed our check. Against 9 measured levels in insulators, which are less surely assigned, HSE06 gave a value for 7, and was 0.54 eV off on average (8% of the insulator's calculated gap), mostly too low. That missed our marks, but beat predicting no change between like cases. Against 36 measured valence offsets at insulators, HSE06 was 0.73 eV off on average (36% of their size), mostly too low. That missed our marks, but beat predicting no change between like cases. HSE06's isotropic hyperfine couplings were a median of 22% from 9 measured ones. That missed our marks, but beat predicting no change between like cases. This stack's HSE06 barrier for holes from Si into amorphous Al₂O₃, as a mean over its interfaces, is 0.44 eV (14%) under the median of 4 laboratories' measurements, which span 0.8 eV. This stack's HSE06 barrier for electrons from the valence edge of Si into amorphous Al₂O₃, as a mean over its interfaces, is 0.74 eV (22%) under the median of 2 laboratories' measurements. A 4×4 k-mesh moved r²SCAN's formation energies of seven defects by up to 0.03 eV (about 1%) in a stack on Si that is 12 Å wide, and a Si vacancy's by 0.18 eV (about 5%) in one of 11 Å. The search for forms had one round unless the method says two, and it can miss a lower one, above all in a glass. After one round, a harder search put some charge over 0.1 eV lower in r²SCAN in 18 of 70 random defects, by 0.55 eV on average (19% of those formation energies) and up to 1.3. After two, a third round did so in 8 of 50 others, by 0.47 eV on average (23% of those formation energies) and up to 1.0. A state with fewer than two unpaired electrons had our DFT code's light search for lower electronic states, and its standard one lowered none of 180 such states. In 139 defects, VASP's r²SCAN levels on the same structures differed by 0.02 eV on average (0.8% of the first layer's HSE06 gap).", "notes": ["In r²SCAN charge −1 lies 0.24 eV lower, by its relaxation alone, once the defect has moved to a site nearby, which isn't counted here.", "In r²SCAN charge −2 lies 0.17 eV lower, by its relaxation alone, once the defect has moved to a site nearby, which isn't counted here.", "In charge +2 and 0 the atoms ended in different forms in HSE06 and r²SCAN, so part of their difference is one of structure.", "At a level outside the gap of Si, one of the two charges would in time give its carrier to those bands. It stays at the defect here, since this thin cell's gap is wider or its own atoms hold it."], "conventions": "Edges, levels and orbitals count from each functional's own valence edge of Si, where that layer comes nearest to the defect. A formation energy has the Fermi level there, and exchanges atoms with Si. A solid element has its r²SCAN structure, a dense k-mesh, and no spin unless it's Cr, Mn, Fe, Co or Ni. Atoms keep their numbers in the clean stack. The near atoms' places count from the defect's centre, with z across the layers. Each is at its periodic image nearest that, so a bond may cross the cell's edge. An IAO charge is an atom's charge in our DFT code's intrinsic atomic orbitals. A distortion includes any shift of whole layers against each other, which so small a cell can exaggerate.", "the_site_in_the_clean_stack_in_HSE06": {"atoms": [{"atom": "Si30", "bonds_angstrom": ["Si 2.332", "Si 2.340", "Si 2.341", "Si 2.342"], "bond_angles_degrees": [107.9, 108.4, 108.6, 108.9, 109.5, 113.5], "iao_charge": 0.0}], "distances_between_its_neighbours_angstrom": [3.78, 3.79, 3.8, 3.81, 3.82, 3.91]}, "band_edges_eV": {"HSE06": {"Si": {"valence": 0.0, "conduction": 1.13}, "amorphous Al₂O₃": {"valence": -3.41, "conduction": 2.02}}, "HISS": {"Si": {"valence": 0.0, "conduction": 1.41}, "amorphous Al₂O₃": {"valence": -3.87, "conduction": 2.64}}, "TASK": {"Si": {"valence": 0.0, "conduction": 1.0}, "amorphous Al₂O₃": {"valence": -3.09, "conduction": 3.03}}, "r²SCAN": {"Si": {"valence": 0.0, "conduction": 0.76}, "amorphous Al₂O₃": {"valence": -2.82, "conduction": 1.55}}, "G₀W₀ from HSE06, in the bulk crystal, on HSE06's scale, with no like correction to the defect's levels": {"known_error": "G₀W₀'s edges aren't shown to be better than the hybrids'. It has no vertex terms or vibrations, its gap of Si is 1.41 eV, or 26% over the 1.12 measured at room temperature, and a start from r²SCAN made seven crystals' gaps 6 to 15% narrower.", "Si": {"valence": -0.55, "conduction": 0.86}}}, "lowest held charges as the Fermi level rises through the gap of Si": {"HSE06": ["0", "−1", "−2"], "HISS": ["+1", "0", "−1"], "TASK": ["0", "−2"], "r²SCAN": ["0", "−1"]}, "charge_transition_levels": [{"charges": "+2/+1", "eV": {"HSE06": -0.29, "HISS": -0.18, "TASK": -0.57, "r²SCAN": -0.41}, "against Si": {"under the valence edge": ["HSE06", "HISS", "TASK", "r²SCAN"]}, "in_HSE06": {"both_charges_can_be_the_lowest": true, "mass_weighted_distortion_angstrom_root_u": 4.6, "that without the shift of the whole Si against the rest": 3.4, "note": "The two charges differ in their bonds, so the distortion and any relaxation energy include that rebonding, which may have a barrier.", "from the edges of Si, eV": {"over_valence": -0.29, "under_conduction": 1.41}, "from the edges of amorphous Al₂O₃, eV": {"over_valence": 3.13, "under_conduction": 2.31}, "at the fixed atoms of charge +2": {"vertical_level_eV": 0.02, "relaxation_energy_eV": 0.31}, "eV in a cell of twice the area": -0.23}}, {"charges": "+1/0", "eV": {"HSE06": 0.0, "HISS": 0.3, "TASK": -0.35, "r²SCAN": -0.08}, "against Si": {"in the gap": ["HSE06", "HISS"], "under the valence edge": ["TASK", "r²SCAN"]}, "in_HSE06": {"both_charges_can_be_the_lowest": true, "mass_weighted_distortion_angstrom_root_u": 6.3, "from the edges of Si, eV": {"over_valence": 0.0, "under_conduction": 1.13}, "from the edges of amorphous Al₂O₃, eV": {"over_valence": 3.41, "under_conduction": 2.03}, "at the fixed atoms of charge +1": {"vertical_level_eV": 0.33, "relaxation_energy_eV": 0.34}, "eV in a cell of twice the area": -0.14}}, {"charges": "0/−1", "eV": {"HSE06": 0.79, "HISS": 0.93, "TASK": 0.78, "r²SCAN": 0.56}, "against Si": {"in the gap": ["HSE06", "HISS", "TASK", "r²SCAN"]}, "in_HSE06": {"both_charges_can_be_the_lowest": true, "note": "The two charges differ in their bonds, so the distortion and any relaxation energy include that rebonding, which may have a barrier.", "from the edges of Si, eV": {"over_valence": 0.79, "under_conduction": 0.34}, "from the edges of amorphous Al₂O₃, eV": {"over_valence": 4.2, "under_conduction": 1.23}, "at the fixed atoms of charge 0": {"vertical_level_eV": 1.1, "relaxation_energy_eV": 0.31}, "at the fixed atoms of charge −1": {"vertical_level_eV": 0.48, "relaxation_energy_eV": 0.31}, "eV in a cell of twice the area": 0.83}}, {"charges": "−1/−2", "eV": {"HSE06": 1.11, "HISS": 1.46, "TASK": 0.64, "r²SCAN": 0.79}, "against Si": {"in the gap": ["HSE06", "TASK"], "over the conduction edge": ["HISS", "r²SCAN"]}, "in_HSE06": {"both_charges_can_be_the_lowest": true, "mass_weighted_distortion_angstrom_root_u": 13.0, "note": "The two charges differ in their bonds, so the distortion and any relaxation energy include that rebonding, which may have a barrier.", "from the edges of Si, eV": {"over_valence": 1.11, "under_conduction": 0.01}, "from the edges of amorphous Al₂O₃, eV": {"over_valence": 4.53, "under_conduction": 0.91}, "at the fixed atoms of charge −1": {"vertical_level_eV": 1.47, "relaxation_energy_eV": 0.35}, "at the fixed atoms of charge −2": {"vertical_level_eV": 0.74, "relaxation_energy_eV": 0.37}, "eV in a cell of twice the area": 1.1}}, {"charges": "−2/−3", "eV": {"HSE06": 1.64, "HISS": 1.94}, "against Si": {"over the conduction edge": ["HSE06", "HISS"]}, "in_HSE06": {"both_charges_can_be_the_lowest": true, "mass_weighted_distortion_angstrom_root_u": 1.7, "from the edges of Si, eV": {"over_valence": 1.64, "under_conduction": -0.51}, "from the edges of amorphous Al₂O₃, eV": {"over_valence": 5.05, "under_conduction": 0.39}, "at the fixed atoms of charge −3": {"vertical_level_eV": 1.58, "relaxation_energy_eV": 0.06}, "eV in a cell of twice the area": 1.7}}], "U = E(q+1) + E(q−1) − 2E(q), in eV, by q": {"+1": {"HSE06": 0.28, "HISS": 0.49, "TASK": 0.22, "r²SCAN": 0.33}, "0": {"HSE06": 0.79, "HISS": 0.63, "TASK": 1.13, "r²SCAN": 0.63}, "−1": {"HSE06": 0.32, "HISS": 0.52, "TASK": -0.13, "r²SCAN": 0.24}, "−2": {"HSE06": 0.52, "HISS": 0.48}}, "charge_states": [{"charge": "+2", "formation_energy_eV": {"HSE06": 3.98, "HISS": 4.13, "r²SCAN": 4.09}, "in_HSE06": {"net_spin_moment_mu_B": 0, "atoms": [{"atom": "Si17", "bonds_angstrom": {"Si14": 2.396, "Si25": 2.399, "Si9": 2.429}, "bond_angles_degrees": [95.3, 97.4, 106.5], "iao_charge": -0.05, "iao_charge_in_the_clean_stack": -0.01}, {"atom": "Si33", "bonds_angstrom": {"Si48": 2.314, "Si41": 2.326, "Si27": 2.33}, "bond_angles_degrees": [113.9, 114.7, 117.7], "iao_charge": 0.13, "iao_charge_in_the_clean_stack": 0.0}, {"atom": "Si22", "bonds_angstrom": {"Si13": 2.307, "Si31": 2.319, "Si16": 2.322}, "bond_angles_degrees": [114.4, 116.6, 117.1], "iao_charge": 0.2, "iao_charge_in_the_clean_stack": -0.01}, {"atom": "Si38", "bonds_angstrom": {"Si46": 2.372, "Si29": 2.392, "Si45": 2.456}, "bond_angles_degrees": [101.0, 101.9, 109.7], "iao_charge": -0.02, "iao_charge_in_the_clean_stack": 0.0}, {"atom": "O117", "bonds_angstrom": {"Si1": 1.631, "Si6": 1.657}, "bond_angles_degrees": [146.2], "iao_charge": -0.88, "iao_charge_in_the_clean_stack": -0.84}, {"atom": "Al182", "bonds_angstrom": {"O142": 1.766, "O147": 1.771, "O119": 1.857, "O207": 1.871}, "bond_angles_degrees": [87.2, 99.5, 105.5, 105.6, 110.7, 140.6], "iao_charge": 1.38, "iao_charge_in_the_clean_stack": 1.35}], "distances_across_the_defect_angstrom": {"Si17–Si38": 2.82, "Si17–Si33": 3.76, "Si17–Si22": 3.92, "Si33–Si38": 3.96, "Si22–Si38": 4.02, "Si33–Si22": 4.41}, "broken_bonds_angstrom": {"O117–Al182": 2.64}, "largest_move_of_a_host_atom_angstrom": {"within 5 Å": 0.64, "beyond": 0.76}, "localised_orbitals": [{"eV": 0.0, "spin": "both", "filling": 0.0, "share_on_the_near_atoms": 0.62, "largest_shares": {"Si22": 0.26, "Si33": 0.08, "Si17": 0.05}}, {"eV": 0.25, "spin": "both", "filling": 0.0, "share_on_the_near_atoms": 0.62, "largest_shares": {"Si33": 0.28, "Si22": 0.11}}, {"eV": 0.76, "spin": "both", "filling": 0.0, "share_on_the_near_atoms": 0.63, "largest_shares": {"Si38": 0.18, "Si17": 0.16, "Si9": 0.07, "Si45": 0.06}}], "included_correction_for_periodic_images_eV": 0.13, "near_atoms_angstrom": {"Si17": [0.86, 1.31, -0.92], "Si38": [-1.15, 1.37, 1.05], "Si33": [1.52, -1.53, 1.45], "Si22": [-1.68, -1.61, -1.59], "Si9": [2.37, 0.05, -2.34], "Si45": [-2.58, 0.03, 2.53], "Si14": [-0.19, 2.6, -2.65], "Si25": [2.56, 2.7, 0.03], "Si46": [-0.01, 2.73, 2.64], "Si48": [-0.03, -2.73, 2.68], "Si41": [2.71, 0.02, 2.7], "Si29": [-2.75, 2.69, -0.13], "Si27": [2.7, -2.79, -0.12], "Si31": [-2.78, -2.79, 0.08], "Si16": [-0.08, -2.77, -2.82], "Si13": [-2.94, -0.13, -2.82], "Si1": [0.98, -0.99, -3.95], "Si6": [-1.38, 1.08, -4.06], "O117": [-0.12, 0.09, -4.47], "O119": [1.66, -1.18, -5.49], "Al182": [1.45, 0.3, -6.59], "O142": [0.34, 1.64, -6.87], "O147": [3.07, 0.97, -6.8], "O207": [1.1, -0.24, -8.35]}}, "change of HSE06's formation energy in a cell of twice the area, eV": 0.01, "higher_forms_without_the_electronic_search": {"HSE06": [{"eV_higher": 0.11, "net_spin_moment_mu_B": 0}], "r²SCAN": [{"eV_higher": 0.8, "net_spin_moment_mu_B": 0, "new_bonds_angstrom": {"Si17–O116": 1.89}}]}}, {"charge": "+1", "formation_energy_eV": {"HSE06": 3.69, "HISS": 3.95, "r²SCAN": 3.68}, "in_HSE06": {"net_spin_moment_mu_B": 1, "atoms": [{"atom": "Si17", "bonds_angstrom": {"Si25": 2.392, "Si14": 2.4, "Si9": 2.433}, "bond_angles_degrees": [95.2, 96.3, 106.1], "iao_charge": -0.03, "iao_charge_in_the_clean_stack": -0.01}, {"atom": "Si33", "bonds_angstrom": {"Si48": 2.318, "Si27": 2.33, "Si41": 2.332}, "bond_angles_degrees": [114.3, 115.2, 117.4], "iao_charge": 0.15, "iao_charge_in_the_clean_stack": 0.0}, {"atom": "Si22", "bonds_angstrom": {"Si31": 2.325, "Si13": 2.333, "Si16": 2.349}, "bond_angles_degrees": [102.6, 110.2, 110.7], "iao_charge": -0.06, "iao_charge_in_the_clean_stack": -0.01}, {"atom": "Si38", "bonds_angstrom": {"Si46": 2.371, "Si29": 2.397, "Si45": 2.47}, "bond_angles_degrees": [100.6, 100.9, 109.3], "iao_charge": 0.0, "iao_charge_in_the_clean_stack": 0.0}], "distances_across_the_defect_angstrom": {"Si17–Si38": 2.77, "Si17–Si22": 3.62, "Si22–Si38": 3.67, "Si17–Si33": 3.75, "Si33–Si38": 3.95, "Si33–Si22": 4.08}, "largest_move_of_a_host_atom_angstrom": {"within 5 Å": 0.6, "beyond": 0.72}, "hirshfeld_spins": {"Si22": 0.44}, "hyperfine_couplings_MHz": [{"atom": "Si22", "isotope": "Si-29", "isotropic": -278.1, "principal_values": [-390.3, -222.3, -221.7]}, {"atom": "Si17", "isotope": "Si-29", "isotropic": -73.6, "principal_values": [-81.6, -71.5, -67.7]}, {"atom": "Si5", "isotope": "Si-29", "isotropic": -58.4, "principal_values": [-67.2, -54.3, -53.7]}, {"atom": "Si31", "isotope": "Si-29", "isotropic": -9.4, "principal_values": [-14.5, -8.2, -5.6]}], "localised_orbitals": [{"eV": -0.52, "spin": "up", "filling": 1.0, "share_on_the_near_atoms": 0.5, "largest_shares": {"Si22": 0.21, "Si17": 0.04, "Si5": 0.04, "Si25": 0.04}}, {"eV": 0.32, "spin": "down", "filling": 0.0, "share_on_the_near_atoms": 0.64, "largest_shares": {"Si33": 0.28, "Si22": 0.07, "Si17": 0.05}}, {"eV": 0.4, "spin": "up", "filling": 0.0, "share_on_the_near_atoms": 0.63, "largest_shares": {"Si33": 0.37}}, {"eV": 0.66, "spin": "down", "filling": 0.0, "share_on_the_near_atoms": 0.66, "largest_shares": {"Si22": 0.28, "Si33": 0.09, "Si13": 0.05}}], "included_correction_for_periodic_images_eV": 0.03, "near_atoms_angstrom": {"Si17": [0.91, 1.32, -0.91], "Si38": [-1.08, 1.37, 1.02], "Si22": [-1.42, -1.41, -1.35], "Si33": [1.56, -1.54, 1.42], "Si9": [2.41, 0.05, -2.34], "Si45": [-2.54, 0.04, 2.49], "Si14": [-0.12, 2.6, -2.67], "Si25": [2.62, 2.72, 0.01], "Si46": [0.02, 2.74, 2.61], "Si29": [-2.7, 2.68, -0.16], "Si48": [0.0, -2.74, 2.65], "Si41": [2.75, 0.03, 2.66], "Si31": [-2.72, -2.77, 0.02], "Si27": [2.74, -2.79, -0.16], "Si16": [-0.13, -2.72, -2.81], "Si13": [-2.77, -0.19, -2.82], "Si1": [1.04, -1.02, -3.94]}}, "change of HSE06's formation energy in a cell of twice the area, eV": 0.07, "higher_forms_without_the_electronic_search": {"HSE06": [{"eV_higher": 0.14, "net_spin_moment_mu_B": 1}], "r²SCAN": [{"eV_higher": 0.04, "net_spin_moment_mu_B": 1}, {"eV_higher": 0.11, "net_spin_moment_mu_B": 1}, {"eV_higher": 1.07, "net_spin_moment_mu_B": 1, "new_bonds_angstrom": {"Si17–O116": 1.9}}]}}, {"charge": "0", "formation_energy_eV": {"HSE06": 3.68, "HISS": 4.25, "r²SCAN": 3.61}, "in_HSE06": {"net_spin_moment_mu_B": 0, "atoms": [{"atom": "Si17", "bonds_angstrom": {"Si25": 2.375, "Si14": 2.379, "Si9": 2.453}, "bond_angles_degrees": [94.0, 96.1, 107.0], "iao_charge": -0.02, "iao_charge_in_the_clean_stack": -0.01}, {"atom": "Si33", "bonds_angstrom": {"Si48": 2.351, "Si27": 2.369, "Si41": 2.513}, "bond_angles_degrees": [99.2, 100.5, 108.9], "iao_charge": 0.02, "iao_charge_in_the_clean_stack": 0.0}, {"atom": "Si22", "bonds_angstrom": {"Si31": 2.352, "Si16": 2.367, "Si13": 2.477}, "bond_angles_degrees": [92.6, 98.3, 107.3], "iao_charge": -0.06, "iao_charge_in_the_clean_stack": -0.01}, {"atom": "Si38", "bonds_angstrom": {"Si46": 2.352, "Si29": 2.373, "Si45": 2.508}, "bond_angles_degrees": [99.5, 100.1, 110.0], "iao_charge": 0.0, "iao_charge_in_the_clean_stack": 0.0}], "distances_across_the_defect_angstrom": {"Si17–Si38": 2.71, "Si33–Si22": 2.87, "Si17–Si33": 3.43, "Si17–Si22": 3.47, "Si22–Si38": 3.53, "Si33–Si38": 3.59}, "largest_move_of_a_host_atom_angstrom": {"within 5 Å": 0.6, "beyond": 0.74}, "localised_orbitals": [{"eV": 1.04, "spin": "both", "filling": 0.0, "share_on_the_near_atoms": 0.65, "largest_shares": {"Si33": 0.19, "Si22": 0.15, "Si13": 0.07, "Si41": 0.06}}, {"eV": 1.33, "spin": "both", "filling": 0.0, "share_on_the_near_atoms": 0.57, "largest_shares": {"Si38": 0.14, "Si17": 0.13, "Si45": 0.06, "Si9": 0.06}}], "included_correction_for_periodic_images_eV": 0.0, "near_atoms_angstrom": {"Si17": [0.9, 1.43, -0.9], "Si33": [1.05, -1.45, 0.95], "Si22": [-1.03, -1.44, -1.03], "Si38": [-1.04, 1.47, 0.99], "Si9": [2.41, 0.09, -2.3], "Si41": [2.52, -0.05, 2.43], "Si45": [-2.52, 0.06, 2.45], "Si13": [-2.51, -0.23, -2.61], "Si48": [0.0, -2.75, 2.6], "Si14": [-0.08, 2.66, -2.69], "Si46": [0.01, 2.79, 2.61], "Si25": [2.65, 2.78, -0.01], "Si29": [-2.7, 2.73, -0.15], "Si31": [-2.66, -2.77, 0.02], "Si27": [2.68, -2.78, -0.15], "Si16": [-0.07, -2.74, -2.76], "Si1": [1.09, -1.03, -3.9]}}, "change of HSE06's formation energy in a cell of twice the area, eV": -0.07}, {"charge": "−1", "formation_energy_eV": {"HSE06": 4.47, "HISS": 5.18, "r²SCAN": 4.16}, "in_HSE06": {"net_spin_moment_mu_B": 1, "atoms": [{"atom": "Si17", "bonds_angstrom": {"Si25": 2.396, "Si14": 2.404, "Si9": 2.435, "Si38": 2.599}, "bond_angles_degrees": [93.7, 95.5, 102.4, 105.4, 106.3, 148.3], "iao_charge": 0.01, "iao_charge_in_the_clean_stack": -0.01}, {"atom": "Si33", "bonds_angstrom": {"Si48": 2.338, "Si27": 2.349, "Si41": 2.366}, "bond_angles_degrees": [107.3, 108.4, 109.6], "iao_charge": -0.06, "iao_charge_in_the_clean_stack": 0.0}, {"atom": "Si22", "bonds_angstrom": {"Si31": 2.343, "Si13": 2.379, "Si16": 2.384}, "bond_angles_degrees": [94.1, 100.9, 101.6], "iao_charge": -0.27, "iao_charge_in_the_clean_stack": -0.01}, {"atom": "Si38", "bonds_angstrom": {"Si46": 2.386, "Si29": 2.392, "Si45": 2.502, "Si17": 2.599}, "bond_angles_degrees": [98.3, 98.8, 99.7, 101.1, 107.9, 147.5], "iao_charge": 0.05, "iao_charge_in_the_clean_stack": 0.0}], "distances_across_the_defect_angstrom": {"Si17–Si38": 2.6, "Si22–Si38": 3.34, "Si17–Si22": 3.35, "Si17–Si33": 3.46, "Si33–Si22": 3.52, "Si33–Si38": 3.64}, "new_bonds_angstrom": {"Si17–Si38": 2.6}, "largest_move_of_a_host_atom_angstrom": {"within 5 Å": 0.64, "beyond": 0.76}, "hirshfeld_spins": {"Si33": 0.41}, "hyperfine_couplings_MHz": [{"atom": "Si33", "isotope": "Si-29", "isotropic": -349.9, "principal_values": [-456.3, -297.4, -296.0]}, {"atom": "Si22", "isotope": "Si-29", "isotropic": -121.7, "principal_values": [-132.0, -118.5, -114.6]}, {"atom": "Si50", "isotope": "Si-29", "isotropic": -32.5, "principal_values": [-42.8, -27.8, -26.9]}, {"atom": "Si41", "isotope": "Si-29", "isotropic": -17.9, "principal_values": [-24.5, -15.8, -13.5]}], "localised_orbitals": [{"eV": 0.26, "spin": "up", "filling": 1.0, "share_on_the_near_atoms": 0.57, "largest_shares": {"Si22": 0.11, "Si33": 0.1, "Si17": 0.06, "Si38": 0.05}}, {"eV": 0.4, "spin": "down", "filling": 1.0, "share_on_the_near_atoms": 0.64, "largest_shares": {"Si22": 0.24, "Si17": 0.06, "Si25": 0.05, "Si31": 0.05}}, {"eV": 0.54, "spin": "up", "filling": 1.0, "share_on_the_near_atoms": 0.64, "largest_shares": {"Si22": 0.18, "Si33": 0.18, "Si13": 0.05, "Si41": 0.04}}, {"eV": 1.46, "spin": "down", "filling": 0.0, "share_on_the_near_atoms": 0.64, "largest_shares": {"Si33": 0.31, "Si22": 0.05, "Si41": 0.05}}, {"eV": 1.74, "spin": "up", "filling": 0.0, "share_on_the_near_atoms": 0.39, "largest_shares": {"Si38": 0.1, "Si17": 0.08, "Si45": 0.05, "Si53": 0.04}}], "included_correction_for_periodic_images_eV": 0.07, "near_atoms_angstrom": {"Si17": [0.88, 1.35, -0.87], "Si38": [-1.0, 1.37, 0.93], "Si22": [-1.23, -1.23, -1.15], "Si33": [1.37, -1.38, 1.21], "Si9": [2.38, 0.06, -2.28], "Si45": [-2.49, 0.04, 2.44], "Si14": [-0.11, 2.61, -2.66], "Si41": [2.72, -0.02, 2.59], "Si46": [0.03, 2.74, 2.58], "Si48": [0.07, -2.72, 2.61], "Si29": [-2.67, 2.68, -0.17], "Si25": [2.63, 2.74, -0.01], "Si31": [-2.66, -2.72, -0.06], "Si16": [-0.18, -2.68, -2.73], "Si13": [-2.69, -0.25, -2.76], "Si27": [2.73, -2.77, -0.11], "Si1": [1.04, -1.04, -3.88]}}, "change of HSE06's formation energy in a cell of twice the area, eV": -0.03, "higher_forms_without_the_electronic_search": {"HSE06": [{"eV_higher": 0.1, "net_spin_moment_mu_B": 1}], "r²SCAN": [{"eV_higher": 0.04, "net_spin_moment_mu_B": 1}]}}, {"charge": "−2", "formation_energy_eV": {"HSE06": 5.59, "HISS": 6.64, "r²SCAN": 4.96}, "in_HSE06": {"net_spin_moment_mu_B": 0, "atoms": [{"atom": "Si17", "bonds_angstrom": {"Si14": 2.375, "Si9": 2.383, "Si25": 2.397}, "bond_angles_degrees": [99.6, 100.4, 101.6], "iao_charge": -0.21, "iao_charge_in_the_clean_stack": -0.01}, {"atom": "Si33", "bonds_angstrom": {"Si27": 2.365, "Si48": 2.366, "Si41": 2.435, "Si22": 2.595}, "bond_angles_degrees": [100.3, 100.8, 103.3, 108.8, 109.2, 132.8], "iao_charge": -0.09, "iao_charge_in_the_clean_stack": 0.0}, {"atom": "Si22", "bonds_angstrom": {"Si16": 2.508, "Si31": 2.59, "Si38": 2.594, "Si33": 2.595}, "bond_angles_degrees": [85.8, 87.9, 93.8, 99.3, 99.7, 174.0], "iao_charge": 0.09, "iao_charge_in_the_clean_stack": -0.01}, {"atom": "Si38", "bonds_angstrom": {"Si29": 2.364, "Si45": 2.367, "Si46": 2.452, "Si22": 2.594}, "bond_angles_degrees": [100.4, 101.6, 103.5, 108.4, 110.5, 131.5], "iao_charge": -0.04, "iao_charge_in_the_clean_stack": 0.0}, {"atom": "Si13", "bonds_angstrom": {"Si6": 2.336, "Si21": 2.383, "Si5": 2.47}, "bond_angles_degrees": [101.0, 108.9, 115.4], "iao_charge": -0.23, "iao_charge_in_the_clean_stack": -0.13}, {"atom": "O152", "bonds_angstrom": {"Al145": 1.75, "Al162": 1.84, "Al172": 1.849}, "bond_angles_degrees": [94.3, 110.0, 142.7], "iao_charge": -0.91, "iao_charge_in_the_clean_stack": -0.87}, {"atom": "Al253", "bonds_angstrom": {"O247": 1.755, "O165": 1.812, "O147": 1.827, "O116": 1.897}, "bond_angles_degrees": [90.0, 101.2, 113.8, 115.6, 117.8, 119.2], "iao_charge": 1.38, "iao_charge_in_the_clean_stack": 1.37}, {"atom": "O227", "bonds_angstrom": {"Al181": 1.771, "Al226": 1.779, "Al162": 1.946}, "bond_angles_degrees": [106.6, 115.5, 134.8], "iao_charge": -0.9, "iao_charge_in_the_clean_stack": -0.88}], "distances_across_the_defect_angstrom": {"Si22–Si38": 2.59, "Si33–Si22": 2.6, "Si17–Si22": 2.81, "Si17–Si33": 3.45, "Si17–Si38": 3.49, "Si33–Si38": 3.6}, "new_bonds_angstrom": {"Si22–Si33": 2.6, "Si22–Si38": 2.59, "O116–Al253": 1.9}, "broken_bonds_angstrom": {"Si13–Si22": 2.65, "O152–Al253": 2.95, "O227–Al253": 3.24}, "largest_move_of_a_host_atom_angstrom": {"within 5 Å": 1.13, "beyond": 1.03}, "localised_orbitals": [{"eV": 0.61, "spin": "both", "filling": 1.0, "share_on_the_near_atoms": 0.59, "largest_shares": {"Si17": 0.17, "Si31": 0.12, "Si22": 0.05, "Si38": 0.05}}, {"eV": 0.79, "spin": "both", "filling": 1.0, "share_on_the_near_atoms": 0.65, "largest_shares": {"Si13": 0.14, "Si33": 0.14, "Si38": 0.08, "Si16": 0.06}}, {"eV": 1.74, "spin": "both", "filling": 0.0, "share_on_the_near_atoms": 0.45, "largest_shares": {"Si22": 0.09, "Si38": 0.07, "Si16": 0.04, "Si13": 0.04}}], "included_correction_for_periodic_images_eV": 0.27, "near_atoms_angstrom": {"Si22": [-0.72, -0.73, -0.67], "Si33": [1.18, -1.36, 0.98], "Si38": [-1.39, 1.16, 0.98], "Si17": [1.22, 1.2, -1.32], "Si16": [0.03, -2.36, -2.42], "Si31": [-2.47, -2.52, -0.01], "Si13": [-2.45, -0.08, -2.57], "Si46": [-0.05, 2.6, 2.44], "Si41": [2.61, -0.05, 2.45], "Si48": [0.08, -2.72, 2.58], "Si45": [-2.72, 0.03, 2.59], "Si25": [2.67, 2.71, -0.15], "Si29": [-2.69, 2.75, -0.19], "Si27": [2.79, -2.67, -0.15], "Si14": [0.12, 2.67, -2.82], "Si9": [2.81, 0.2, -2.78], "Si1": [1.2, -1.01, -3.96], "Si6": [-1.15, 1.11, -4.1], "Si21": [-4.03, 1.4, -1.57], "Si5": [-3.42, -1.82, -4.03], "O116": [2.9, 2.92, -4.97], "O147": [2.9, 0.91, -6.67], "Al253": [3.03, 2.72, -6.85], "Al145": [3.98, -0.19, -7.63], "O247": [1.79, 3.53, -7.79], "O165": [4.54, 3.43, -7.56], "O152": [4.13, 0.95, -8.95], "Al172": [-4.91, 1.04, -8.84], "Al181": [1.57, 3.86, -9.62], "O227": [3.09, 3.07, -10.07], "Al226": [4.56, 3.8, -9.38], "Al162": [3.58, 1.29, -10.67]}}, "change of HSE06's formation energy in a cell of twice the area, eV": -0.04, "higher_forms_without_the_electronic_search": {"r²SCAN": [{"eV_higher": 0.12, "net_spin_moment_mu_B": 0, "new_bonds_angstrom": {"Si17–Si22": 2.51, "Si17–Si33": 2.55, "Si17–Si38": 2.53}, "broken_bonds_angstrom": {"Si14–Si17": 2.72, "Si17–Si25": 3.01}}, {"eV_higher": 0.15, "net_spin_moment_mu_B": 0, "new_bonds_angstrom": {"Si17–Si38": 2.54, "Si22–Si38": 2.6}}]}}, {"charge": "−3", "formation_energy_eV": {"HSE06": 7.22, "HISS": 8.58}, "in_HSE06": {"net_spin_moment_mu_B": 1, "atoms": [{"atom": "Si17", "bonds_angstrom": {"Si14": 2.382, "Si9": 2.391, "Si25": 2.402}, "bond_angles_degrees": [98.8, 99.7, 101.3], "iao_charge": -0.17, "iao_charge_in_the_clean_stack": -0.01}, {"atom": "Si33", "bonds_angstrom": {"Si27": 2.362, "Si48": 2.369, "Si41": 2.423, "Si22": 2.6}, "bond_angles_degrees": [100.4, 101.4, 103.3, 107.9, 108.1, 133.7], "iao_charge": -0.1, "iao_charge_in_the_clean_stack": 0.0}, {"atom": "Si22", "bonds_angstrom": {"Si16": 2.541, "Si33": 2.6, "Si31": 2.604, "Si38": 2.633}, "bond_angles_degrees": [83.7, 86.4, 95.2, 99.8, 100.0, 175.7], "iao_charge": 0.01, "iao_charge_in_the_clean_stack": -0.01}, {"atom": "Si38", "bonds_angstrom": {"Si29": 2.363, "Si45": 2.369, "Si46": 2.425, "Si22": 2.633}, "bond_angles_degrees": [100.8, 102.3, 103.0, 106.9, 108.7, 133.5], "iao_charge": -0.09, "iao_charge_in_the_clean_stack": 0.0}, {"atom": "Si13", "bonds_angstrom": {"Si6": 2.334, "Si21": 2.381, "Si5": 2.451}, "bond_angles_degrees": [101.0, 107.7, 116.7], "iao_charge": -0.25, "iao_charge_in_the_clean_stack": -0.13}, {"atom": "O152", "bonds_angstrom": {"Al145": 1.752, "Al162": 1.834, "Al172": 1.849}, "bond_angles_degrees": [94.1, 110.5, 142.9], "iao_charge": -0.91, "iao_charge_in_the_clean_stack": -0.87}, {"atom": "Al253", "bonds_angstrom": {"O247": 1.759, "O165": 1.817, "O147": 1.825, "O116": 1.884}, "bond_angles_degrees": [90.6, 100.6, 114.7, 116.5, 117.2, 118.4], "iao_charge": 1.38, "iao_charge_in_the_clean_stack": 1.37}, {"atom": "O227", "bonds_angstrom": {"Al181": 1.77, "Al226": 1.779, "Al162": 1.945}, "bond_angles_degrees": [106.5, 115.2, 135.0], "iao_charge": -0.9, "iao_charge_in_the_clean_stack": -0.88}], "distances_across_the_defect_angstrom": {"Si33–Si22": 2.6, "Si22–Si38": 2.63, "Si17–Si22": 2.72, "Si17–Si33": 3.39, "Si17–Si38": 3.41, "Si33–Si38": 3.58}, "new_bonds_angstrom": {"Si22–Si33": 2.6, "Si22–Si38": 2.63, "O116–Al253": 1.88}, "broken_bonds_angstrom": {"Si13–Si22": 2.67, "O152–Al253": 2.99, "O227–Al253": 3.26}, "largest_move_of_a_host_atom_angstrom": {"within 5 Å": 1.15, "beyond": 1.05}, "hirshfeld_spins": {"Si22": 0.1, "Si38": 0.08, "Si16": 0.05, "Si13": 0.04}, "hyperfine_couplings_MHz": [{"atom": "Si22", "isotope": "Si-29", "isotropic": -724.8, "principal_values": [-730.4, -723.6, -720.6]}, {"atom": "Si38", "isotope": "Si-29", "isotropic": -145.4, "principal_values": [-157.4, -140.8, -138.1]}, {"atom": "Si13", "isotope": "Si-29", "isotropic": -64.6, "principal_values": [-71.4, -62.2, -60.1]}, {"atom": "Si16", "isotope": "Si-29", "isotropic": -60.7, "principal_values": [-69.6, -56.5, -56.1]}], "localised_orbitals": [{"eV": 0.94, "spin": "down", "filling": 1.0, "share_on_the_near_atoms": 0.6, "largest_shares": {"Si17": 0.15, "Si31": 0.14, "Si22": 0.05, "Si38": 0.05}}, {"eV": 1.05, "spin": "up", "filling": 1.0, "share_on_the_near_atoms": 0.64, "largest_shares": {"Si13": 0.14, "Si33": 0.13, "Si38": 0.07, "Si22": 0.06}}, {"eV": 1.13, "spin": "down", "filling": 1.0, "share_on_the_near_atoms": 0.65, "largest_shares": {"Si13": 0.15, "Si33": 0.13, "Si38": 0.09, "Si16": 0.07}}, {"eV": 1.61, "spin": "up", "filling": 1.0, "share_on_the_near_atoms": 0.46, "largest_shares": {"Si22": 0.1, "Si38": 0.07, "Si13": 0.05, "Si33": 0.04}}, {"eV": 1.97, "spin": "down", "filling": 0.0, "share_on_the_near_atoms": 0.46, "largest_shares": {"Si22": 0.09, "Si38": 0.07, "Si13": 0.04, "Si16": 0.04}}], "included_correction_for_periodic_images_eV": 0.52, "near_atoms_angstrom": {"Si22": [-0.68, -0.7, -0.69], "Si33": [1.21, -1.33, 0.99], "Si38": [-1.33, 1.19, 1.01], "Si17": [1.19, 1.18, -1.29], "Si16": [0.01, -2.4, -2.46], "Si31": [-2.45, -2.51, -0.07], "Si13": [-2.47, -0.12, -2.58], "Si41": [2.63, -0.05, 2.46], "Si46": [-0.05, 2.64, 2.48], "Si48": [0.09, -2.71, 2.56], "Si45": [-2.69, 0.06, 2.58], "Si25": [2.65, 2.7, -0.13], "Si29": [-2.67, 2.74, -0.17], "Si14": [0.1, 2.65, -2.81], "Si27": [2.79, -2.67, -0.15], "Si9": [2.79, 0.18, -2.76], "Si1": [1.19, -1.03, -3.95], "Si6": [-1.17, 1.08, -4.09], "Si21": [-4.01, 1.39, -1.57], "Si5": [-3.43, -1.83, -4.06], "O116": [2.89, 2.91, -4.96], "O147": [2.9, 0.91, -6.68], "Al253": [3.02, 2.72, -6.83], "Al145": [3.98, -0.19, -7.63], "O247": [1.79, 3.54, -7.79], "O165": [4.53, 3.43, -7.56], "O152": [4.13, 0.95, -8.96], "Al172": [-4.91, 1.04, -8.84], "Al181": [1.56, 3.85, -9.62], "O227": [3.08, 3.06, -10.07], "Al226": [4.55, 3.79, -9.38], "Al162": [3.58, 1.28, -10.67]}}, "change of HSE06's formation energy in a cell of twice the area, eV": 0.02}], "charges_tried_and_not_held": {"HSE06": {"−4": "an electron lay in the stack's own empty states, wholly or in part"}, "TASK": {"−3": "an electron lay in the stack's own empty states, wholly or in part"}, "r²SCAN": {"−3": "an electron lay in the stack's own empty states, wholly or in part", "−4": "an electron lay in the stack's own empty states, wholly or in part"}}, "agreement_of_the_functionals": {"formation_energies_of_one_sign": "6 of 6"}, "run_times": ["r²SCAN relaxation in our DFT code, 64 runs (254 to 255 atoms): 63 to 1,324 s each on 16 vCPUs (AMD EPYC, AMD EPYC 9755, Intel Xeon, Intel Xeon 6975P-C).", "search of the defect's forms with the learned potential PET-MAD, 2 runs (254 atoms): 532 to 680 s each on 16 vCPUs (AMD EPYC).", "r²SCAN single point with a search for lower states in our DFT code, 10 runs (254 to 255 atoms): 123 to 1,168 s each on 16 vCPUs (AMD EPYC, AMD EPYC 9755, Intel Xeon, Intel Xeon 6975P-C, Intel Xeon Platinum 8488C).", "r²SCAN rough single points on the proposed forms in our DFT code, 8 runs (254 atoms): 62 to 183 s each on 16 vCPUs (AMD EPYC, Intel Xeon).", "relaxations with a learned potential, and not DFT, 10 runs (254 atoms): 3 to 15 s each on one shared H100.", "HSE06 relaxation in our DFT code, 14 runs (254 to 255 atoms): 278 to 4,154 s each on 16 vCPUs (AMD EPYC, Intel Xeon, Intel Xeon Platinum 8375C).", "HSE06 single point with a search for lower states in our DFT code (255 atoms): 433 s on 32 vCPUs (AMD EPYC).", "HSE06 relaxation in our DFT code, 7 runs (254 to 509 atoms): 28 to 79 s each on one H100.", "HSE06 single point with a search for lower states in our DFT code, 13 runs (254 atoms): 33 to 86 s each on one H100.", "HISS single point with a search for lower states in our DFT code, 6 runs (254 atoms): 47 to 63 s each on one H100.", "HISS single point with a search for lower states in our DFT code (255 atoms): 512 s on 32 vCPUs (AMD EPYC).", "TASK single point with a search for lower states in our DFT code, 6 runs (254 atoms): 13 to 16 s each on one H100.", "TASK single point with a search for lower states in our DFT code (255 atoms): 87 s on 16 vCPUs (AMD EPYC).", "r²SCAN relaxation in our DFT code (255 atoms): 12 s on one H100.", "HSE06 relaxation in our DFT code (510 atoms): 31 s on one H200."]}